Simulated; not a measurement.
{"step": "CH3Br* → CH3* + Br*", "face": "D0₂₃-ZrAl₃(110)", "about": "Part of a network of reactions for the thermal atomic layer deposition of ZrAl3 on itself. The slab was cut from the crystal at rev-vdW-DF2's lattice (a = 4.007, c = 17.296 Å), and is 8.6 Å thick, with its lowest 57% of atoms held and Al outermost. In rev-vdW-DF2 it had the lowest surface energy of 26 endings of 5 low-index faces that aren't polar, each in its smallest cell, at chemical potentials midway between those of the film's equilibria with its two neighbouring solids. In rev-vdW-DF2's tests of this slab with Cl, CO and an adatom, a finer k-mesh than the energies' moved an energy of adsorption by up to 0.03 eV (1.9%), a wider cell (where the site was the same) by 0.01 eV (0.7%), and more held layers by 0.05 eV (3.6%), where the percentages are of those energies' mean size. The film is taken to be this form of the crystal, though it may grow in another, or be amorphous.", "method": "Plane-wave PAW DFT in our DFT code. rev-vdW-DF2 made the structures and vibrations, from starts that learned potentials proposed, and r²SCAN+rVV10, optB88-vdW and RPBE are single points on those structures. optB88-vdW is close kin to rev-vdW-DF2, so their agreement shows little, and RPBE has no dispersion, so it binds large fragments too weakly. A star marks what is adsorbed. Each fragment is alone in its cell on a clean face, where a film that grows is crowded and rough. Energies are electronic, with no zero-point energy unless they say so. The slab is Al66Zr18, with its lowest 48 atoms held, in a cell of 1.47 nm² by 27.5 Å, with a dipole correction. Its k-mesh is 2×2 shifted for structures and 3×3 shifted for energies, which are extrapolated from a Gaussian smearing of 0.2 eV. Each energy had a search for lower electronic states. rev-vdW-DF2's also tested for a magnet, and the other methods have spin only where it found one. Wavenumbers are with the slab held still, so by the reduced mass the stretch of a bond to one of its atoms is too low, by up to about half where that atom is much the lighter. Reactants and products are each at their lowest found, and apart, from runs that aren't among those timed here. Free molecules and solids were relaxed in rev-vdW-DF2 too, in cells and meshes of their own, and each method has one cutoff for them and the slab. Atoms count as bonded within 1.22 times the sum of their covalent radii plus 0.1 Å, and hollows of different stacking aren't told apart.", "search": "The learned potential PET-MAD began 18 scans and 40 guesses with the bonds half made, and refined the lowest, which it also tried at 24 other places. Another learned potential climbed from 32 copies of the lowest tops. DFT tried 3 of the lowest paths, and a lower one may exist. Moves between sites and conformers are taken to be faster than the step. One calculator jumped between all these structures, which is the likely cause of any warning on its trajectory's energy.", "known_errors": ["Against 15 barriers of small molecules on Ru, Rh, Ir and NiAl, derived from measurements (three are those of functionals that match molecular beams, one of them RPBE), the mean absolute error was 0.41 eV (46% of the mean size) in rev-vdW-DF2, 0.50 (55%) in r²SCAN+rVV10, 0.35 (39%) in optB88-vdW and 0.16 (18%) in RPBE. On average rev-vdW-DF2 put the 7 from the gas 0.56 eV (77%) too low, the 5 splittings on the surface 0.29 eV (31%) too low and the 3 recombinations 0.28 eV (22%) too high. In rev-vdW-DF2, 29 differences between them of over 0.2 eV (0.87 on average) were 58% off, and 86% had the right sign. So rev-vdW-DF2 missed our pass mark (0.2 eV and 25%, with differences under 50% off and 85% right in sign). RPBE met it. Trends between faces are barely tested. No measured case had a halogen, a precursor or a large ligand, or was on Mo or a silicide.", "A random 162 steps were searched again on PET-MAD alone, about three times as hard and from another seed. In rev-vdW-DF2 its top was over 0.1 eV lower (about 14% of a typical barrier) in 24, and that much higher in 11. Only 10 of the lower ones were converged saddles that lead to the products, and those were at most 0.5 eV lower.", "As a test of the program alone, VASP made r²SCAN+rVV10 single points on the same structures for 1099 steps of smaller fragments without spin. Its barriers differed from our DFT code's by a mean 0.004 eV (0.6% of their mean size), and by at most 0.03."], "outcome": "The top is a saddle that was converged on DFT's forces, with a negative curvature along its mode. DFT relaxations from its two sides gave the structures before and after it. Those could stop at 0.05 eV/Å, so either may be a shelf and no true minimum.", "top_above_the_reactants_eV": {"rev-vdW-DF2": 0.27, "r²SCAN+rVV10": 0.15, "optB88-vdW": 0.23, "RPBE": 0.21, "range": "0.12 eV, 56% of their mean size (0.12 eV without RPBE)"}, "top_above_the_free_molecule_eV": {"rev-vdW-DF2": -0.16, "r²SCAN+rVV10": -0.29, "optB88-vdW": -0.23, "RPBE": 0.18, "range": "0.47 eV, 219% of their mean size (0.13 eV without RPBE)", "signs": "differ, but only by RPBE's"}, "reaction_energy_eV": {"rev-vdW-DF2": -1.99, "r²SCAN+rVV10": -2.12, "optB88-vdW": -2.04, "RPBE": -1.92, "range": "0.20 eV, 10% of their mean size (0.13 eV without RPBE)", "signs": "agree"}, "rates": {"about": "By transition-state theory, at kT/h over the highest in free energy of the top and the two sides, with no tunnelling, diffusion or count of equivalent paths. Where two fragments meet, a constant is per site, and is to be multiplied by both coverages. The adsorbate's atoms vibrate harmonically on a rigid slab, with imaginary modes and those under 50 cm⁻¹ raised to that, which understates the entropy of what is loosely bound.", "°C": [200, 300, 400], "forward": {"rev-vdW-DF2_zero_point_change_to_the_top_eV": -0.1, "rev-vdW-DF2_prefactor_over_the_top_at_300_°C_per_s": "9.3e+12", "log10_rate_constant_per_s": {"rev-vdW-DF2": [11.1, 11.5, 11.8], "r²SCAN+rVV10": [12.4, 12.6, 12.7], "optB88-vdW": [11.4, 11.8, 12.0], "RPBE": [11.7, 12.0, 12.2], "range": [1.3, 1.1, 0.9], "range_without_RPBE": [1.3, 1.1, 0.9]}}, "backward": {"rev-vdW-DF2_zero_point_change_to_the_top_eV": -0.04, "rev-vdW-DF2_prefactor_over_the_top_at_300_°C_per_s": "2.9e+13", "log10_rate_constant_per_s": {"rev-vdW-DF2": [-10.2, -6.0, -3.1], "r²SCAN+rVV10": [-10.3, -6.1, -3.1], "optB88-vdW": [-10.4, -6.2, -3.2], "RPBE": [-8.8, -4.9, -2.1], "range": [1.6, 1.3, 1.1], "range_without_RPBE": [0.2, 0.2, 0.1]}}, "from_the_gas": {"about": "Of an ideal gas that is trapped at every collision, and then either leaves or takes this step, on 15 sites a nm².", "collisions_per_site_and_s_at_10_Pa": [8300.0, 7500.0, 6900.0], "log10_chance_per_collision": {"rev-vdW-DF2": [-0.1, -0.2, -0.2], "r²SCAN+rVV10": [0.0, 0.0, 0.0], "optB88-vdW": [0.0, -0.1, -0.1], "RPBE": [-3.3, -2.8, -2.5], "range": [3.3, 2.8, 2.5], "range_without_RPBE": [0.1, 0.2, 0.2]}}}, "in_rev-vdW-DF2": {"apart": {"CH3Br*": "Br to 1 Al", "Br*": "Br to 2 Al", "CH3*": "C to 1 Al"}, "along_the_path": {"before": {"eV_against_the_top_on_the_structures_mesh": -0.24, "parting_C1–Br5_Å": 1.99, "bonded": "Br to 1 Al"}, "top": {"eV_against_the_top_on_the_structures_mesh": 0.0, "parting_C1–Br5_Å": 2.49, "bonded": "Br to 2 Al"}, "after": {"eV_against_the_top_on_the_structures_mesh": -2.21, "parting_C1–Br5_Å": 4.68, "bonded": "C to 1 Al; Br to 2 Al"}}, "at_the_top": {"bonds_to_the_slab_Å": {"Br5–Al(s)": [2.51, 2.76]}, "own_bonds_Å": {"C1–H2": 1.09, "C1–H3": 1.09, "C1–H4": 1.09}, "bader_charge_e": -0.63, "bader_charges_e": {"C1": -0.1, "H2": 0.04, "H3": 0.04, "H4": 0.04, "Br5": -0.66}, "work_function_eV": {"clean": 4.21, "with_it": 4.13}, "moment_of_the_cell_μB": 0.69, "largest_move_of_a_slab_atom_Å": 0.09, "wavenumbers_cm-1": "203i 32 46 58 60 87 131 518 537 833 1370 1373 3014 3176 3178", "structure_Å": "C1 0.00 0.00 4.19; H2 0.29 -1.04 4.04; H3 -1.03 0.27 3.98; H4 0.50 0.55 4.99; Br5 1.09 0.98 2.19; Al(s) 0.20 0.07 0.03; Al(s) 2.29 2.20 0.01"}}, "notes": ["No barrier was sought between the gas and its adsorbed state."], "run_times": ["a search for a fragment's poses with the learned potential PET-MAD (89 atoms): 135 s on 16 vCPUs (Intel Xeon).", "a search for a step's saddles with the learned potential PET-MAD (89 atoms): 1,610 s on 16 vCPUs (Intel Xeon).", "rev-vdW-DF2 search for a saddle and its ends in our DFT code, with the learned potential PET-MAD choosing the steps, 3 runs (89 atoms): 114 to 3,767 s each on 16 vCPUs (AMD EPYC).", "rev-vdW-DF2 relaxation of a slab in our DFT code (84 atoms): 34 s on 16 vCPUs (Intel Xeon).", "rev-vdW-DF2 single point on a slab in our DFT code, with a search for lower electronic states, 4 runs (84 to 89 atoms): 20 to 586 s each on 16 vCPUs (AMD EPYC, Intel Xeon).", "r²SCAN+rVV10 single point on a slab in our DFT code, with a search for lower electronic states, 3 runs (84 to 89 atoms): 112 to 805 s each on 16 vCPUs (AMD EPYC, Intel Xeon).", "optB88-vdW single point on a slab in our DFT code, with a search for lower electronic states, 3 runs (84 to 89 atoms): 71 to 217 s each on 16 vCPUs (AMD EPYC).", "RPBE single point on a slab in our DFT code, with a search for lower electronic states, 3 runs (84 to 89 atoms): 30 to 275 s each on 16 vCPUs (AMD EPYC, Intel Xeon).", "searches for saddles and their ends with a learned potential, and not DFT (89 atoms): 53 s on one shared H100.", "rev-vdW-DF2 force constants of an adsorbate by finite differences in our DFT code, 2 runs (89 atoms): 448 to 655 s each on 16 vCPUs (AMD EPYC)."]}